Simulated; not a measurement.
{"title": "SOCl₂ breaking its S–Cl bond, on bare amorphous HfO₂", "sort": "an etchant's dissociation", "process": "chemical etching, by neutral molecules or atoms in a vacuum, with no ions, light or solvent", "equation": "the surface + SOCl₂(g) → Cl (on 1 Hf) + SOCl (on 1 Hf and 1 O), with the surface's O72–Hf79 formed, and Hf74–O82 parted", "notation": "A star marks an atom that is bound to the rest of the solid, a dot a dangling bond, and (g) one molecule or atom in the gas.", "surface": "bare amorphous HfO₂.", "molecules": ["SOCl₂, thionyl chloride"], "series": [{"series": "A molecule breaks one of its bonds on a bare surface (the surface: bare amorphous HfO₂)", "what_changes": "the etchant", "here": "SOCl₂"}, {"series": "A molecule breaks one of its bonds on a bare surface (the etchant: SOCl₂)", "what_changes": "the surface and its site", "here": "bare amorphous HfO₂"}], "method": {"slab": "The slab was cut from a glass that the learned potential PET-MAD-S 1.6 quenched from the melt, and that r²SCAN+rVV10 relaxed to zero stress. Its lower part is held, and carries three split water molecules. That potential placed the water, and annealed the slab, and r²SCAN+rVV10 then chose among several forms. For this record DFT relaxed all but the 49 held atoms of the slab's 93 (Hf₂₈H₆O₅₉), in a periodic cell of 11.05 by 10.82 Å at 92° (1.19 nm²) that is 27.5 Å high.", "dft": "Plane-wave PAW DFT, with a cutoff of 540 eV (around which the plane waves fade out), the Γ point alone, Gaussian smearing of 0.01 eV and a dipole correction. Each gas is one molecule in a box, at the same cutoff. Structures were converged on r²SCAN+rVV10's own forces, to 0.03 eV/Å unless a doubt says otherwise, by our optimiser, in which a learned potential only chooses the next point. Each energy is then a single point with a search for lower electronic states, magnetic ones included. The values in HSE06-D3(BJ), rev-vdW-DF2, RPBE and ωB97M-V are such single points on r²SCAN+rVV10's structures, and not those methods' own minima or saddles. RPBE has no dispersion term, so can put a state that dispersion binds, as it does a large adsorbed molecule, far too high.", "search": "Paths were searched with the potential PET-MAD (PET-MAD-S 1.6, learned from r²SCAN without spin), with D3(BJ) added. From 16 choices of reacting atoms it relaxed 112 poses with the bonds half made, tried to climb from 18 of them to saddles, and drove the bonds from 10 other starts, and found 15 paths, repeats included. 5 of the lowest paths were then tried in DFT. The record gives one that runs downhill from the gas if there is one, and otherwise the lowest, preferring those without side reactions. Each saddle has a negative curvature in DFT, and was followed down on both sides. A lower path, or another reaction altogether, may exist. Any barrier between the gas and the path's start wasn't searched for in DFT. Beside those counts, a second search from 40 new starts, with another learned potential, offered DFT two further paths. The lowest product was sought from poses of the whole gas, and then by 635 relaxations in another learned potential, with the fragments set down at random sites or as in like cases' products. DFT relaxed 4 of the forms that those searches gave. The times that are listed leave out those searches' runs on the potentials.", "zero_point_terms": "They are harmonic, from the vibrations of 11 atoms at and around the reacting bonds, with all the others held.", "warnings": "The optimiser's points go through the program's interface for dynamics, which can warn of a trajectory's energy whenever the search jumps to an unrelated structure. A real change of electronic state at a given structure shows against its single point, and is then listed as a doubt."}, "known_errors": ["This sort of step hasn't been checked against measurements. Where 17 saddles from the same search were set against experiments, mostly for small molecules on silicon and metals, r²SCAN+rVV10's energy from the gas was off by 0.38 eV on average (70% of their mean size), and too low in 16.", "In a random 44 steps with a whole barrier, a harder search from another seed moved that by a mean 0.04 eV (3%), and lowered no highest saddle by over 0.05 eV, but in two it found only a barrier 0.3 or 0.5 eV (5 or 48%) higher. Of eight with a partial or stray path, it lowered one by 1.05 eV (75% of those barriers' mean). Of 11 with no barrier, it gave a saddle in one. ", "Energies are electronic ones, extrapolated to no smearing, with no zero-point, thermal or entropy terms and no spin–orbit coupling. They hold for this slab and coverage, and the slab's size wasn't varied for this case.", "The usual search tries only some starts, at nearby pairs of sites, so for a dissociation it can miss a much easier route, such as an attack from another side or by a farther atom."], "doubts": ["This is one patch of 1.2 nm² of one glass, whose sites differ from each other and from other patches'."], "reacting_bonds": {"mechanism_searched": "One S–Cl bond parts. The halves were drawn towards open atoms of the surface, but are free to end anywhere, or to part further.", "site_and_mechanism": "with Cl drawn to Hf and S to O", "bonds_to_break": ["Cl96–S94"], "pairs_that_the_search_drew_together": ["Hf74–Cl96", "O82–S94"]}, "outcome": "One saddle was found on the path. The lowest product found with no other bond of the gas parted is another form of Cl (on 1 Hf) + SOCl (on 1 Hf and 1 O).", "values": [{"quantity": "barrier", "definition": "The energy of the saddle less that of the path's start.", "eV": {"r²SCAN+rVV10": 0.32, "HSE06-D3(BJ)": 0.39, "rev-vdW-DF2": 0.37, "RPBE": 0.49, "ωB97M-V": 0.45}, "agreement": "The slab's 4 methods with dispersion span 0.13 eV, or 41% of r²SCAN+rVV10's value.", "zero_point_term_to_add_eV": {"r²SCAN+rVV10": -0.01}}, {"quantity": "saddle's energy from the gas", "definition": "The energy of the saddle less that of the reactants apart. It's negative where the saddle lies below the gas's level.", "eV": {"r²SCAN+rVV10": -1.08, "HSE06-D3(BJ)": -1.08, "rev-vdW-DF2": -0.86, "RPBE": 0.13, "ωB97M-V": -0.99}, "agreement": "The slab's 4 methods with dispersion agree on the sign, and span 0.22 eV, or 20% of r²SCAN+rVV10's value. RPBE, without dispersion, has the opposite sign to r²SCAN+rVV10.", "zero_point_term_to_add_eV": {"r²SCAN+rVV10": 0.01}}, {"quantity": "reverse barrier", "definition": "The energy of the saddle less that of the path's end.", "eV": {"r²SCAN+rVV10": 1.8, "HSE06-D3(BJ)": 1.96, "rev-vdW-DF2": 1.49, "RPBE": 1.2, "ωB97M-V": 2.16}, "agreement": "The slab's 4 methods with dispersion span 0.67 eV, or 37% of r²SCAN+rVV10's value.", "zero_point_term_to_add_eV": {"r²SCAN+rVV10": -0.03}}, {"quantity": "adsorption energy", "definition": "The energy of the path's start less that of the reactants apart. It's negative where the gas binds, before it reacts. Only places near the reacting sites were searched.", "eV": {"r²SCAN+rVV10": -1.41, "HSE06-D3(BJ)": -1.46, "rev-vdW-DF2": -1.23, "RPBE": -0.36, "ωB97M-V": -1.44}, "agreement": "The slab's 4 methods with dispersion agree on the sign, and span 0.23 eV, or 16% of r²SCAN+rVV10's value. RPBE, without dispersion, has the same sign as r²SCAN+rVV10.", "zero_point_term_to_add_eV": {"r²SCAN+rVV10": 0.02}}, {"quantity": "reaction energy", "definition": "The energy of the path's end less that of the reactants apart. It's negative where the step releases energy. The product is the minimum in which this path ends, and may not be the lowest.", "eV": {"r²SCAN+rVV10": -2.88, "HSE06-D3(BJ)": -3.03, "rev-vdW-DF2": -2.35, "RPBE": -1.07, "ωB97M-V": -3.16}, "agreement": "The slab's 4 methods with dispersion agree on the sign, and span 0.81 eV, or 28% of r²SCAN+rVV10's value. RPBE, without dispersion, has the same sign as r²SCAN+rVV10.", "zero_point_term_to_add_eV": {"r²SCAN+rVV10": 0.04}}, {"quantity": "reaction energy to the lowest product found", "definition": "The energy of the same bond's splitting, to the lowest product of a separate search over sites and conformers, which a learned potential proposed and DFT relaxed. No path to that product was calculated. This case's series take this value. In it S94 is bonded to O95, O82 and Cl97; Cl96 is bonded to Hf84. The lowest product also has Hf64–O82 parted, which its energy includes.", "eV": {"r²SCAN+rVV10": -3.75, "HSE06-D3(BJ)": -3.96, "rev-vdW-DF2": -3.17, "RPBE": -1.96, "ωB97M-V": -4.01}, "agreement": "The slab's 4 methods with dispersion agree on the sign, and span 0.84 eV, or 22% of r²SCAN+rVV10's value. RPBE, without dispersion, has the same sign as r²SCAN+rVV10."}], "rate_constants": {"about": "log₁₀ of rates in s⁻¹ over one saddle at one site, by harmonic transition-state theory. Each takes its method's energies, and r²SCAN+rVV10's quantum vibrations of the atoms that the zero-point terms cover, with those under 50 cm⁻¹ raised to that. The spread is that of the methods with dispersion. It isn't the whole error, since tunnelling, other paths, anharmonic motion and the other atoms' entropy are left out. None is given where a barrier is too low for the theory, or from a molecule that the method binds by under 3kT. They haven't been checked against measurements, and aren't rates of growth or etching.", "tables": [{"of": "From the gas over the saddle. It's for a free site and an ideal gas at 1 Torr, and holds while adsorbed molecules mostly desorb again. None is given where they would mostly fill the site.", "rates": [{"celsius": 600, "log10_per_second": {"r²SCAN+rVV10": null, "HSE06-D3(BJ)": null, "rev-vdW-DF2": 4.4, "RPBE": -1.3, "ωB97M-V": null}}]}, {"of": "From the path's start over the saddle. The molecule can desorb instead, so this doesn't rank gases by how readily they react.", "rates": [{"celsius": 25, "log10_per_second": {"r²SCAN+rVV10": 6.6, "HSE06-D3(BJ)": 5.5, "rev-vdW-DF2": 5.8, "RPBE": 3.8, "ωB97M-V": 4.4}, "spread_in_decades": 2.2}, {"celsius": 250, "log10_per_second": {"r²SCAN+rVV10": 8.9, "HSE06-D3(BJ)": 8.3, "rev-vdW-DF2": 8.4, "RPBE": 7.3, "ωB97M-V": 7.7}, "spread_in_decades": 1.2}, {"celsius": 600, "log10_per_second": {"r²SCAN+rVV10": 10.1, "HSE06-D3(BJ)": 9.8, "rev-vdW-DF2": 9.9, "RPBE": 9.2, "ωB97M-V": 9.4}, "spread_in_decades": 0.7}]}, {"of": "Backwards from the path's end over the saddle.", "rates": [{"celsius": 25, "log10_per_second": {"r²SCAN+rVV10": -17.6, "HSE06-D3(BJ)": -20.4, "rev-vdW-DF2": -12.4, "RPBE": -7.5, "ωB97M-V": -23.8}, "spread_in_decades": 11.4}, {"celsius": 250, "log10_per_second": {"r²SCAN+rVV10": -4.7, "HSE06-D3(BJ)": -6.2, "rev-vdW-DF2": -1.7, "RPBE": 1.1, "ωB97M-V": -8.2}, "spread_in_decades": 6.5}, {"celsius": 600, "log10_per_second": {"r²SCAN+rVV10": 2.2, "HSE06-D3(BJ)": 1.3, "rev-vdW-DF2": 4.0, "RPBE": 5.7, "ωB97M-V": 0.1}, "spread_in_decades": 3.9}]}]}, "states": {"about": "All of these are r²SCAN+rVV10's, unless a key names another method. An atom's number is its place in the cell, and a bonded neighbour is any atom within about 1.3 times the sum of the covalent radii, which at a saddle can be a mere contact. Energies count from the surface before the step, with any arriving gas far away. An imaginary wavenumber is from DFT's curvature along a direction that the optimiser's model gave, so its size is a lower limit. A slab's gap and edges are those of the whole thin slab at its k-points, surface states and underside included, so they aren't the material's own. Where a molecule has no bound empty level, its LUMO is a state of its box. The dipole is the whole cell's, and is positive where its positive end is on top.", "in_order": [{"state": "the surface before the step", "is": "a minimum", "bonded_neighbours_Å": {"Hf74": "O77 1.99, O82 2.01, O72 2.01, O58 2.03, O66 2.26", "O82": "Hf64 1.97, Hf74 2.01"}, "bader_charges_e": {"Hf74": 2.66, "O82": -1.26}, "gap_eV": {"r²SCAN+rVV10": 4.29, "HSE06-D3(BJ)": 5.35}, "band_edges_from_the_vacuum_eV": {"r²SCAN+rVV10": {"highest_filled": -7.09, "lowest_empty": -2.8}, "HSE06-D3(BJ)": {"highest_filled": -7.79, "lowest_empty": -2.43}}, "dipole_e_Å": -0.37}, {"state": "the arriving gas", "is": "a molecule of SOCl₂", "lengths_Å": {"Cl96–S94": 2.09}, "bonded_neighbours_Å": {"S94": "O95 1.44, Cl96 2.09, Cl97 2.09", "Cl96": "S94 2.09"}, "bader_charges_e": {"S94": 1.76, "Cl96": -0.27}, "homo_lumo_gap_eV": {"r²SCAN+rVV10": 4.43, "HSE06-D3(BJ)": 5.38}}, {"state": "the path's start", "is": "a minimum", "energy_eV": -1.41, "lengths_Å": {"Cl96–S94": 2.05, "Hf74–Cl96": 4.22, "O82–S94": 2.43}, "bonded_neighbours_Å": {"Hf74": "O77 1.98, O72 2.00, O58 2.01, O82 2.05, O66 2.27", "O82": "Hf64 2.04, Hf74 2.05", "S94": "O95 1.50, Cl96 2.05, Cl97 2.13", "Cl96": "S94 2.05"}, "bader_charges_e": {"Hf74": 2.66, "O82": -1.26, "S94": 1.75, "Cl96": -0.23, "sum over the atoms from the gas": -0.1}, "gap_eV": {"r²SCAN+rVV10": 3.5, "HSE06-D3(BJ)": 4.52}, "dipole_e_Å": -0.31, "other_bonds_since_the_reactants": "Hf84–O95 formed"}, {"state": "the saddle", "is": "a saddle", "energy_eV": -1.08, "lengths_Å": {"Cl96–S94": 2.35, "Hf74–Cl96": 2.71, "O82–S94": 1.74}, "imaginary_wavenumber_per_cm": 72, "bonded_neighbours_Å": {"Hf74": "O77 1.96, O72 1.98, O58 2.05, O82 2.23, O66 2.31, Cl96 2.71", "O82": "S94 1.74, Hf64 2.09, Hf74 2.23", "S94": "O95 1.52, O82 1.74, Cl97 2.26, Cl96 2.35", "Cl96": "S94 2.35, Hf74 2.71"}, "bader_charges_e": {"Hf74": 2.66, "O82": -1.22, "S94": 1.84, "Cl96": -0.38, "sum over the atoms from the gas": -0.23}, "gap_eV": {"r²SCAN+rVV10": 2.2, "HSE06-D3(BJ)": 3.13}, "dipole_e_Å": -0.87, "other_bonds_since_the_reactants": "Hf84–O95 formed"}, {"state": "the path's end", "is": "a minimum", "energy_eV": -2.88, "lengths_Å": {"Cl96–S94": 3.43, "Hf74–Cl96": 2.41, "O82–S94": 1.51}, "bonded_neighbours_Å": {"Hf74": "O77 1.97, O58 2.04, O66 2.06, O72 2.27, Cl96 2.41", "O82": "S94 1.51, Hf64 2.21", "S94": "O82 1.51, O95 1.52, Cl97 2.10", "Cl96": "Hf74 2.41"}, "bader_charges_e": {"Hf74": 2.64, "O82": -1.38, "S94": 2.26, "Cl96": -0.68, "sum over the atoms from the gas": -0.05}, "gap_eV": {"r²SCAN+rVV10": 3.59, "HSE06-D3(BJ)": 4.65}, "dipole_e_Å": -0.66, "other_bonds_since_the_reactants": "O72–Hf79 and Hf84–O95 formed, and Hf74–O82 parted"}]}, "structures": {"about": "Positions in Å of the reacting groups and the atoms that hold them, with the vacuum along +z. The minima and saddles are r²SCAN+rVV10's. The slab is periodic in its plane, so two bonded atoms may be printed a cell apart.", "the path's start": "O58 4.43 0.31 14.51; Hf64 2.61 -0.67 14.81; O66 6.28 2.44 15.20; O72 4.45 2.79 17.12; Hf74 4.92 1.02 16.32; O77 6.64 0.12 16.70; O82 3.45 -0.36 16.65; Hf84 2.34 -4.01 15.40; S94 2.64 -2.17 18.05; O95 3.26 -3.27 17.25; Cl96 4.13 -1.76 19.41; Cl97 1.36 -3.31 19.33", "the saddle": "O58 4.44 0.30 14.59; Hf64 2.58 -0.70 14.70; O66 6.29 2.41 15.21; O72 4.45 2.72 17.10; Hf74 5.01 0.94 16.45; O77 6.79 0.15 16.70; O82 3.48 -0.67 16.59; Hf84 2.37 -3.96 15.48; S94 3.09 -1.72 17.93; O95 3.41 -2.99 17.16; Cl96 4.70 -0.28 18.86; Cl97 3.32 -2.84 19.87", "the path's end": "O58 4.41 0.29 14.67; Hf64 2.58 -0.76 14.72; O66 6.26 2.73 15.41; O72 3.72 3.19 16.68; Hf74 5.01 1.36 16.30; O77 6.68 0.34 16.55; O82 3.58 -1.05 16.67; Hf84 2.34 -4.01 15.39; S94 3.61 -2.07 17.79; O95 3.26 -3.42 17.21; Cl96 4.57 1.11 18.65; Cl97 5.67 -2.34 18.10"}, "run_times": ["search for the step's paths with the learned potential PET-MAD and D3(BJ) (97 atoms): 2,851 s on 16 vCPUs (AMD EPYC).", "starts for a second search with the learned potential PET-MAD and D3(BJ) (97 atoms): 404 s on 8 vCPUs (AMD EPYC).", "searches for saddles and their ends with a learned potential, and not DFT (97 atoms): 114 s on one shared H100.", "single points on a second search's paths with the learned potential PET-MAD and D3(BJ) (97 atoms): 131 s on 4 vCPUs (AMD EPYC).", "r²SCAN+rVV10 relaxation, with the learned potential PET-MAD choosing the steps, 8 runs (93 to 97 atoms): 40 to 116 s each on 16 vCPUs (AMD EPYC, AMD EPYC 9755).", "r²SCAN+rVV10 single point, with a search for lower electronic states, 11 runs (93 to 97 atoms): 78 to 315 s each on 16 vCPUs (AMD EPYC, AMD EPYC 9755, Intel Xeon).", "r²SCAN+rVV10 relaxation of a molecule in the DFT code, with the learned potential PET-MAD choosing the steps (4 atoms): 26 s on 8 vCPUs (AMD EPYC).", "r²SCAN+rVV10 single point of a molecule in the DFT code, with a search for lower electronic states (4 atoms): 29 s on 8 vCPUs (AMD EPYC).", "r²SCAN+rVV10 search for saddles and their ends in the DFT code, with the learned potential PET-MAD choosing the steps (97 atoms): 1,293 s on 16 vCPUs (Intel Xeon 6975P-C).", "rev-vdW-DF2 single point, with a search for lower electronic states, 2 runs (93 to 97 atoms): 190 to 210 s each on 16 vCPUs (Intel Xeon, Intel Xeon Platinum 8259CL).", "RPBE single point, with a search for lower electronic states, 2 runs (93 to 97 atoms): 55 to 155 s each on 16 vCPUs (Intel Xeon, Intel Xeon 6975P-C).", "HSE06-D3(BJ) single point, with a search for lower electronic states, 2 runs (93 to 97 atoms): 19 to 24 s each on one H100.", "ωB97M-V single point, with a search for lower electronic states, 2 runs (93 to 97 atoms): 60 to 61 s each on one H100.", "rev-vdW-DF2 single point of a molecule in the DFT code, with a search for lower electronic states (4 atoms): 25 s on 8 vCPUs (AMD EPYC).", "RPBE single point of a molecule in the DFT code, with a search for lower electronic states (4 atoms): 14 s on 8 vCPUs (AMD EPYC).", "HSE06-D3(BJ) single point of a molecule in the DFT code, with a search for lower electronic states (4 atoms): 24 s on 8 vCPUs (AMD EPYC).", "ωB97M-V single point of a molecule in the DFT code, with a search for lower electronic states (4 atoms): 51 s on 8 vCPUs (AMD EPYC).", "rev-vdW-DF2 single points on 3 structures in the DFT code, with a search for lower electronic states (97 atoms): 142 s on 16 vCPUs (AMD EPYC).", "RPBE single points on 3 structures in the DFT code, with a search for lower electronic states (97 atoms): 104 s on 16 vCPUs (AMD EPYC).", "HSE06-D3(BJ) single points on 3 structures in the DFT code, with a search for lower electronic states (97 atoms): 1,384 s on 16 vCPUs (AMD EPYC).", "ωB97M-V single points on 3 structures in the DFT code, with a search for lower electronic states (97 atoms): 7,975 s on 16 vCPUs (Intel Xeon).", "r²SCAN+rVV10 force constants by finite differences in the DFT code, 4 runs (93 to 97 atoms): 429 to 1,237 s each on 16 vCPUs (AMD EPYC, Intel Xeon).", "r²SCAN+rVV10 force constants by finite differences in the DFT code (4 atoms): 85 s on 8 vCPUs (AMD EPYC)."]}